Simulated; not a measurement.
{"formula": "V3Ga", "space_group": "Pm-3n", "property": "relaxed structure and ground state", "method": {"name": "BEEF-vdW", "program": "VASP 6.6.1", "in_general": "The crystal is relaxed with density functional theory in VASP, a plane-wave PAW code, using BEEF-vdW, a nonlocal van der Waals functional that was trained on molecules, solids and surfaces, with spin. DFT starts from a learned potential's guess (PET-MAD or PET-OMat) where that lies near the starting structure, and from the starting structure too where the guess goes far. A few collinear magnetic orders are tried wherever a moment survives, and the relaxation keeps the starting symmetry unless such an order lowers it. All this is at 0 K, for perfectly ordered crystals, without zero-point energy, spin–orbit coupling or a Hubbard U. VASP gives the energies, forces and stresses, and our own optimiser moves the atoms and the cell, with the stress corrected for the finite cutoff."}, "caution": "Some of these results are doubtful; see the notes after them.", "values": {"volume_Å3_per_atom": 13.75, "density_g_per_cm3": 6.72, "formation_energy_eV_per_atom": -0.156, "band_gap_eV": 0.0, "magnetic_order": "ferromagnetic", "net_spin_moment_μB_per_formula_unit": 0.94, "largest_atomic_spin_moment_μB": 0.22}, "structure": {"cell": {"a": 4.791}, "sites": [["V", "6c", 0.25, 0, 0.5], ["Ga", "2a", 0, 0, 0]], "relaxed_in": "BEEF-vdW", "starting_structure": "a calculated one from the Materials Project", "before_relaxation": {"space_group": "Pm-3n", "cell": {"a": 4.764}, "sites": [["V", "6c", 0.25, 0, 0.5], ["Ga", "2a", 0, 0, 0]]}}, "notes_on_the_results": {"notes": ["Relaxed V₃Ga: space group Pm-3n, 8 atoms in the primitive cell, 13.75 Å³ per atom, 6.72 g/cm³", "Neighbours: V has 10 V (2 at 2.40 and 8 at 2.93 Å) and 4 Ga at 2.68 Å. Ga has 12 V at 2.68 Å [icosahedron].", "Formation energy: −0.156 eV per atom, from bcc V (space group Im-3m) and α-Ga (space group Cmce).", "Magnetism: undecided, since the lowest states are too close to rank with confidence. One has no moments, and the results here are for another, which is ferromagnetic, with a net moment of 0.94 μB per formula unit (μ₀M = 0.198 T). The moments within atomic spheres, whose radii are about 0.4 of each atom's shortest bond and so grow with it, are V 0.22 μB. DFT often gives a metal weak moments that the real one lacks, so these may not be real.", "This is the lowest state found from ten collinear starts. On the structure relaxed from parallel spins, rougher runs with fewer k-points give the states these energies in meV per V: parallel, 0; no moments, +1.1. With the full k-points, and relaxed only where that promised a gain, the best other state lies 2.1 meV per V higher.", "Band gap (BEEF-vdW): none, so it is a metal. The density of states at the Fermi level, averaged over about 0.1 eV, is 1.74 per eV per atom. Its spin polarisation is 3%, in favour of the majority spin."]}, "run_times": {"this_calculation": ["VASP, BEEF-vdW single point, 10 runs (8 atoms): from 24 s (256 k-points, light settings) to 4.5 min (256 k-points, spin-polarised, light settings) on 16 vCPUs, summing to 22 min.", "VASP, BEEF-vdW single point, 3 runs (16 atoms, 128 k-points, spin-polarised, light settings): 8.2 to 15 min each on 32 vCPUs (AMD EPYC), summing to 32 min.", "The learned potential PET-OMat, finite-difference Hessian to precondition DFT's relaxation (8 atoms): 7 s on 4 vCPUs (Intel Xeon).", "VASP, BEEF-vdW relaxation (8 atoms, 256 k-points, spin-polarised, 3 steps): 3.0 min on 16 vCPUs (AMD EPYC).", "VASP, BEEF-vdW single point with band energies (8 atoms, 500 k-points, bands at 72 k-points, spin-polarised): 3.6 min on 16 vCPUs (Intel Xeon).", "Together these used 25 vCPU-hours."]}}